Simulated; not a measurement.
{"material": "P6₃/mmc Co(10-10) on Pnma PtSi(101)", "family": "joints between two conductors", "design": {"substrate": "PtSi", "film": "Co", "fit": 1}, "method": "One abrupt interface between two stoichiometric slabs in vacuum, at 0 K, with the film strained to the substrate. Indices are on the axes of each space group's standard setting. Each crystal was relaxed beforehand in r²SCAN+rVV10 in VASP. The learned potential PET-MAD ranked its faces and endings, and with D3 chose the arrangement, and but for magnetic metals and some other magnets set the film's thinning and inner displacements and each slab's far face, which DFT holds as they are. r²SCAN+rVV10 in our DFT code (PAW, 480 eV, dipole correction) relaxed up to 6 Å on each side of the interface, and the same atoms of each slab alone, for up to three pairs of endings. The values are those of the pair with the highest work of separation less the cost of its two cuts, which is the potential's less what the bare slabs gain in DFT.", "check_against_measurements": {"summary": "The works were compared with published values for 30 pairs. The 6 pairs of solid elements, whose values rest on estimated surface energies, were 0.27 J/m² off (root mean square), but the 24 of a metal on a carbide, nitride or boride, mostly measured as liquid drops and then raised by 28% (the median by which the solid metals' calculated surface energies exceed their liquids' measured surface tensions), were 1.3 J/m² too high on average, and their differences hardly beat predicting none (1.15 against 1.26 J/m²). The work functions of 41 faces, nearly all of elements, were 0.31 eV off, and 0.11 eV too low on average. Works between other compounds, and the distance, are unchecked. About a fifth of the library was added after this comparison: most of its magnets, ordered alloys and semimetals, every crystal of over 24 atoms, and those with Pr, Nd or a noble gas.", "properties": {"work of separation": {"bar": "missed, with an error in a change of 1.18 J/m², against a bar of 0.45 and 1.44 for predicting no change", "least_change_taken_as_resolved": "1.45 J/m²"}, "contact potential": {"bar": "missed, with an error in a change of 0.41 eV, against a bar of 0.30 and 0.82 for predicting no change", "least_change_taken_as_resolved": "0.45 eV"}}}, "warnings": ["Nothing tests how far the two crystals would react in time, or whether this interface could be grown. Other faces, endings or oxygen contents can give very different values."], "substrate": {"formula": "PtSi", "space_group": "Pnma", "lattice_lengths_A": [5.611, 3.606, 5.932], "face": "(101)", "cells_in_the_ending": 1, "outer_planes_before_relaxing": "Pt₂Si, Si at 0.9 Å, Si at 1.7 Å, Pt₂Si at 2.5 Å", "on_the_relaxed_bare_face": "each element's outermost atom lies at a depth of 0.0 Å for Si and 0.1 Å for Pt", "bare_work_function_eV": 5.13}, "film": {"formula": "Co", "space_group": "P6_3/mmc", "lattice_lengths_A": [2.466, 2.466, 4.003], "face": "(10-10)", "cells_in_the_ending": 1, "outer_planes_before_relaxing": "Co, Co at 0.7 Å, Co at 2.1 Å, Co at 2.8 Å", "note": "The lattice lengths are the unstrained crystal's, and the bare levels the strained film's.", "bare_work_function_eV": 4.83}, "fit": "6 cells of Co(10-10) on 2 of PtSi(101), with [1-210] along [010], in 58.9 Å² and 120 atoms; the film is strained by +2.0% and −2.5% in the plane and +0.3% along its normal", "values": {"work_of_separation_J_per_m2": 3.86, "shortest_distance_across_A": 2.2, "contact_potential_eV": -0.3}, "standard_errors": {}, "definitions": {"work_of_separation_J_per_m2": "The energy to part the interface into two relaxed slabs, with the film still strained.", "shortest_distance_across_A": "The shortest distance between an atom of the substrate and one of the film.", "contact_potential_eV": "The film's work function less the substrate's, on the bare faces that join."}, "search": ["the learned potential PET-MAD, with D3's dispersion, relaxed 32 placings, and has a work of separation of 4.20 J/m² for this one", "PtSi ends, before relaxing and in one cell of its face, in Pt₂Si, Si at 0.9 Å, Si at 1.7 Å, Pt₂Si at 2.5 Å", "Co ends, before relaxing and in one cell of its face, in Co, Co at 0.7 Å, Co at 2.1 Å, Co at 2.8 Å", "the potential has no spin, and was given Ni in place of Co", "in the search, ferromagnetic Co kept its bulk's structure throughout"], "other_endings": [], "bonding": "shortest distance across 2.20 Å (Co–Si, the film's atom first); contacts within 1.17 times their covalent radii and 0.7 Å of both atoms' shortest: Co–Si 10.2 per nm² at 2.20–2.50 Å, Co–Pt 32.3 per nm² at 2.55–2.95 Å", "structure": {"cell_A": [[7.212, 0.0, 0.0], [0.0, 8.165, 0.0], [0.0, 0.0, 38.4]], "symbols": "Pt Pt Si Si Si Si Pt Pt Pt Pt Si Si Si Si Pt Pt Pt Pt Si Si Si Si Pt Pt Pt Pt Si Si Si Si Pt Pt Pt Pt Si Si Si Si Pt Pt Pt Pt Si Si Si Si Pt Pt Co Co Co Co Co Co Co Co Co Co Co Co Co Co Co Co Co Co Co Co Co Co Co Co Co Co Co Co Co Co Co Co Co Co Co Co Co Co Co Co Co Co Co Co Co Co Co Co Co Co Co Co Co Co Co Co Co Co Co Co Co Co Co Co Co Co Co Co Co Co Co Co", "substrate_atoms": 48, "positions_from_the_learned_potential_A": [[2.7, 4.35, 7.5], [0.9, 0.2, 7.54], [0.9, 5.94, 7.4], [0.9, 2.58, 8.06], [2.7, 0.48, 8.97], [2.71, 5.23, 9.64], [2.7, 2.79, 9.9], [0.91, 6.8, 9.93], [2.71, 0.4, 11.42], [0.9, 4.45, 11.48], [0.9, 2.04, 11.6], [0.9, 6.82, 12.3], [2.7, 4.74, 13.07], [2.71, 1.36, 13.77], [2.7, 7.12, 13.91], [0.9, 3.02, 13.94], [2.71, 4.71, 15.46], [0.9, 0.69, 15.5], [0.9, 6.4, 15.66], [0.91, 2.99, 16.39], [2.71, 0.96, 17.27], [2.71, 5.81, 17.59], [2.71, 3.26, 17.93], [0.92, 7.4, 17.88], [6.3, 4.35, 7.5], [4.51, 0.2, 7.54], [4.51, 5.94, 7.4], [4.51, 2.58, 8.06], [6.31, 0.48, 8.97], [6.32, 5.23, 9.64], [6.3, 2.79, 9.9], [4.52, 6.8, 9.93], [6.32, 0.4, 11.42], [4.5, 4.45, 11.48], [4.51, 2.04, 11.6], [4.51, 6.82, 12.3], [6.31, 4.74, 13.07], [6.31, 1.38, 13.76], [6.31, 7.13, 13.91], [4.51, 3.02, 13.94], [6.31, 4.77, 15.47], [4.52, 0.69, 15.5], [4.51, 6.4, 15.66], [4.51, 2.98, 16.39], [6.32, 0.94, 17.54], [6.31, 5.81, 17.77], [6.32, 3.33, 17.88], [4.49, 7.4, 17.88], [5.11, 7.23, 31.0], [3.91, 1.11, 30.28], [6.31, 7.23, 28.85], [5.11, 1.11, 28.14], [5.11, 7.23, 26.71], [3.91, 1.11, 26.0], [6.31, 7.23, 24.57], [5.11, 1.11, 23.86], [5.11, 7.23, 22.43], [3.91, 1.11, 21.71], [6.31, 7.23, 20.29], [5.11, 1.11, 19.57], [5.11, 3.15, 31.0], [3.91, 5.19, 30.28], [6.31, 3.15, 28.85], [5.11, 5.19, 28.14], [5.11, 3.15, 26.71], [3.91, 5.19, 26.0], [6.31, 3.15, 24.57], [5.11, 5.19, 23.86], [5.11, 3.15, 22.43], [3.91, 5.19, 21.71], [6.31, 3.15, 20.29], [5.11, 5.19, 19.57], [0.3, 7.23, 31.0], [6.31, 1.11, 30.28], [1.5, 7.23, 28.85], [0.3, 1.11, 28.14], [0.3, 7.23, 26.71], [6.31, 1.11, 26.0], [1.5, 7.23, 24.57], [0.3, 1.11, 23.86], [0.3, 7.23, 22.43], [6.31, 1.11, 21.71], [1.5, 7.23, 20.29], [0.3, 1.11, 19.57], [0.3, 3.15, 31.0], [6.31, 5.19, 30.28], [1.5, 3.15, 28.85], [0.3, 5.19, 28.14], [0.3, 3.15, 26.71], [6.31, 5.19, 26.0], [1.5, 3.15, 24.57], [0.3, 5.19, 23.86], [0.3, 3.15, 22.43], [6.31, 5.19, 21.71], [1.5, 3.15, 20.29], [0.3, 5.19, 19.57], [2.7, 7.23, 31.0], [1.5, 1.11, 30.28], [3.91, 7.23, 28.85], [2.7, 1.11, 28.14], [2.7, 7.23, 26.71], [1.5, 1.11, 26.0], [3.91, 7.23, 24.57], [2.7, 1.11, 23.86], [2.7, 7.23, 22.43], [1.5, 1.11, 21.71], [3.91, 7.23, 20.29], [2.7, 1.11, 19.57], [2.7, 3.15, 31.0], [1.5, 5.19, 30.28], [3.91, 3.15, 28.85], [2.7, 5.19, 28.14], [2.7, 3.15, 26.71], [1.5, 5.19, 26.0], [3.91, 3.15, 24.57], [2.7, 5.19, 23.86], [2.7, 3.15, 22.43], [1.5, 5.19, 21.71], [3.91, 3.15, 20.29], [2.7, 5.19, 19.57]], "relaxed_positions_A": [[2.7, 4.35, 7.5], [0.9, 0.2, 7.54], [0.9, 5.94, 7.4], [0.9, 2.58, 8.06], [2.7, 0.48, 8.97], [2.71, 5.23, 9.64], [2.7, 2.79, 9.9], [0.91, 6.8, 9.93], [2.71, 0.4, 11.42], [0.9, 4.45, 11.48], [0.9, 2.04, 11.6], [0.9, 6.82, 12.3], [2.7, 4.74, 13.07], [2.71, 1.39, 13.75], [2.7, 7.15, 13.91], [0.9, 3.02, 13.95], [2.71, 4.74, 15.45], [0.88, 0.66, 15.48], [0.91, 6.39, 15.67], [0.9, 2.99, 16.39], [2.71, 0.97, 17.15], [2.71, 5.77, 17.71], [2.71, 3.3, 17.91], [0.92, 7.39, 17.9], [6.3, 4.35, 7.5], [4.51, 0.2, 7.54], [4.51, 5.94, 7.4], [4.51, 2.58, 8.06], [6.31, 0.48, 8.97], [6.32, 5.23, 9.64], [6.3, 2.79, 9.9], [4.52, 6.8, 9.93], [6.32, 0.4, 11.42], [4.5, 4.45, 11.48], [4.51, 2.04, 11.6], [4.51, 6.82, 12.3], [6.31, 4.74, 13.07], [6.31, 1.39, 13.74], [6.31, 7.14, 13.91], [4.52, 3.02, 13.95], [6.31, 4.75, 15.47], [4.53, 0.66, 15.48], [4.5, 6.39, 15.67], [4.52, 2.99, 16.39], [6.31, 0.92, 17.33], [6.31, 5.81, 17.73], [6.31, 3.3, 17.92], [4.49, 7.39, 17.89], [5.11, 7.23, 31.04], [3.91, 1.11, 30.33], [6.31, 7.23, 28.9], [5.11, 1.11, 28.18], [5.11, 7.23, 26.76], [3.91, 1.11, 26.04], [6.31, 7.24, 24.64], [5.11, 1.12, 23.86], [5.12, 7.27, 22.49], [3.9, 1.12, 21.68], [6.31, 7.3, 20.13], [5.12, 1.28, 19.49], [5.11, 3.15, 31.04], [3.91, 5.19, 30.33], [6.31, 3.15, 28.9], [5.11, 5.19, 28.18], [5.11, 3.15, 26.76], [3.91, 5.19, 26.04], [6.31, 3.15, 24.64], [5.12, 5.19, 23.88], [5.1, 3.14, 22.5], [3.93, 5.19, 21.81], [6.31, 3.21, 20.46], [5.04, 5.16, 19.56], [0.3, 7.23, 31.04], [6.31, 1.11, 30.33], [1.5, 7.23, 28.9], [0.3, 1.11, 28.18], [0.3, 7.23, 26.76], [6.31, 1.11, 26.04], [1.5, 7.24, 24.63], [0.3, 1.12, 23.86], [0.28, 7.26, 22.48], [6.31, 1.07, 21.64], [1.48, 7.25, 20.41], [0.29, 1.27, 19.49], [0.3, 3.15, 31.04], [6.31, 5.19, 30.33], [1.5, 3.15, 28.9], [0.3, 5.19, 28.18], [0.3, 3.15, 26.76], [6.31, 5.19, 26.04], [1.5, 3.15, 24.63], [0.28, 5.19, 23.88], [0.3, 3.14, 22.5], [6.31, 5.3, 21.64], [1.49, 3.13, 20.32], [0.37, 5.16, 19.57], [2.7, 7.23, 31.04], [1.5, 1.11, 30.33], [3.91, 7.23, 28.9], [2.7, 1.11, 28.18], [2.7, 7.23, 26.76], [1.5, 1.11, 26.04], [3.91, 7.24, 24.63], [2.7, 1.1, 23.86], [2.7, 7.23, 22.51], [1.5, 1.12, 21.68], [3.92, 7.25, 20.41], [2.7, 0.98, 19.46], [2.7, 3.15, 31.04], [1.5, 5.19, 30.33], [3.91, 3.15, 28.9], [2.7, 5.19, 28.18], [2.7, 3.15, 26.76], [1.5, 5.19, 26.04], [3.9, 3.15, 24.63], [2.7, 5.2, 23.92], [2.7, 3.16, 22.47], [1.48, 5.19, 21.81], [3.91, 3.13, 20.32], [2.7, 5.16, 19.83]], "largest_force_eV_per_A": 0.07}, "run_times": ["structure search with the learned potential PET-MAD and D3 (120 atoms): 211 s on 16 vCPUs (AMD EPYC).", "r²SCAN+rVV10 relaxation of a slab in our DFT code, 3 runs (48 to 120 atoms): 76 to 839 s each on 16 vCPUs (AMD EPYC, Intel Xeon).", "r²SCAN+rVV10 single point of a slab in our DFT code (120 atoms): 374 s on 60 vCPUs (Intel Xeon).", "r²SCAN+rVV10 single point of a slab in our DFT code, 2 runs (48 to 72 atoms): 28 to 375 s each on 16 vCPUs (AMD EPYC)."]}